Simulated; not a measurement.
{"property": "binding energies and charge levels of a defect pair", "host": "wurtzite GaN", "formula": "GaN", "space_group": "P6_3mc", "defect": "Mn on a site of Ga next to a vacancy of N", "symbol": "Mn_Ga–v_N", "method": "The defects' values and the gaps are calculated by DFT, and not measured. The main ones are the hybrid HSE06's, with r²SCAN's beside them where those were obtained. The program is the DFT code, a plane-wave PAW code, at 420 eV, with one mean-value k-point in each supercell. In every functional the cell is held at r²SCAN's lattice, and the host's sites and the distances between them are r²SCAN's. At each charge r²SCAN relaxed many starts in the small cell (sites, bonds made or broken, spins and random moves), and the best of those in the main cell. HSE06 then relaxed the best few at the charges that might be stable, with further starts where a carrier might settle on one atom. Charged cells have Kumagai and Oba's correction (Phys. Rev. B 89, 195205), by our own code, with the static permittivity. Band edges are the perfect crystal's in the same functional, a hybrid's from a coarse mesh plus r²SCAN's change to a fine one, and they aren't shifted to the measured gap. As a check of the size, r²SCAN's lowest structures were relaxed again in the large cell. There is no spin–orbit coupling, dispersion term or vibrational energy. Each run's spin is collinear and fixed. Open shells with no net spin were tried only on dangling bonds in a covalent crystal, or where some moments had turned over by themselves. Holes on separate anions were mostly tried only with parallel spins, so their net spin is undecided.", "known_error": "Against 60 measured levels of pairs, most of them in Si and none a deep one in an oxide, this method's HSE06 missed by 0.09 eV on average and by at most 0.42, so close levels or spins may be in the wrong order, and 14 of the 60 came out metastable or at or beyond a band's edge. Against 18 measured binding energies HSE06 missed by 0.21 eV on average and by at most 0.74, nearly always binding too strongly. Other functionals' values weren't checked against measurements. Levels in wide-gap oxides and nitrides are probably less sure, since they move with the share of exact exchange. The large cell moved about 95% of r²SCAN's levels and bindings by 0.09 eV or less, though it tends to move a layered host's further. Searching 61 defects again, with three times the random moves, found a lower state in HSE06 for 5 of them, by 0.2 to 0.5 eV, and at 7 of 183 stable charges.", "definitions": "The two parts are nearest neighbours of their kinds of site, and an interstitial lies beside its partner or on an atom beside it. A binding energy is the separate parts' energy less the pair's, so it's positive where they attract. At a fixed charge the parts share it in the cheapest way that their counted states allow, which may leave a hole (h⁺) or an electron (e⁻) to the crystal. At a given Fermi level each has its own stable charge, and electrons come and go at that level. A neutral defect is the lowest of its neutral state and its charged ones with their carriers given to the crystal, at the band's edge or self-trapped. Each charge has the lowest sites, shape and spin that were found for it, so a level may join states on unlike sites. Levels are thermodynamic. Stable charges, structures and unlabelled values are HSE06's. A level at or just beyond an edge is of a localised state, and may lie inside the real gap, above all where HSE06's is too narrow. Another functional's values are for the same charges, from its own valence band, and may lie outside its own gap. They're left out where no such state was obtained in it, or its lowest isn't counted. A state isn't counted if a carrier has over 30% of its weight spread on the far half of the atoms, so shallow, hydrogen-like levels are missing, and such a donor or acceptor shows as charged across the gap. Nor is one in which the host breaks down at an extreme charge, by joining its anions with more holes than the parts bring or by further atoms leaving their sites, though most that have a milder charge's shape do count, as do most pairs with v_O at +2. Such states weren't searched in full. A state's energy is its cell's less the perfect cell's, with its electrons exchanged at the valence band's top and no reservoir for its atoms. Its nearest atoms are in Å from its middle. An atom's moment is the spin in its share of the cell, which can be a neighbour's dangling bond's. A small v is a vacancy.", "notes_with_values_in_HSE06_unless_they_name_another_method": [], "band_gap_eV": {"HSE06": 3.2, "r2SCAN": 2.35}, "binding_energies": {"at_fixed_charge": [{"reaction": "Mn_Ga(+2) + v_N(+1) → Mn_Ga–v_N(+3)", "binding_eV": {"HSE06": 0.2, "r2SCAN": -0.65, "r2SCAN_in_the_large_cell": -0.65}}, {"reaction": "Mn_Ga(+1) + v_N(+1) → Mn_Ga–v_N(+2)", "binding_eV": {"HSE06": 0.26, "r2SCAN": -0.13, "r2SCAN_in_the_large_cell": -0.12}}, {"reaction": "Mn_Ga(0) + v_N(+1) → Mn_Ga–v_N(+1)", "binding_eV": {"HSE06": 0.49, "r2SCAN": 0.53, "r2SCAN_in_the_large_cell": 0.53}}, {"reaction": "Mn_Ga(-1) + v_N(+1) → Mn_Ga–v_N(0)", "binding_eV": {"HSE06": 1.26, "r2SCAN": 1.35, "r2SCAN_in_the_large_cell": 1.34}}, {"reaction": "Mn_Ga(-1) + v_N(0) → Mn_Ga–v_N(-1)", "binding_eV": {"HSE06": 1.27, "r2SCAN": 1.46, "r2SCAN_in_the_large_cell": 1.47}}], "by_fermi_level_in_HSE06": [{"fermi_level": "the valence band's top", "reaction": "Mn_Ga(+2) + v_N(+3) + 2 e⁻ → Mn_Ga–v_N(+3)", "binding_eV": {"HSE06": -0.65}}, {"fermi_level": "mid-gap", "reaction": "Mn_Ga(0) + v_N(+1) + e⁻ → Mn_Ga–v_N(0)", "binding_eV": {"HSE06": 1.26}}, {"fermi_level": "the conduction band's bottom", "reaction": "Mn_Ga(-1) + v_N(0) → Mn_Ga–v_N(-1)", "binding_eV": {"HSE06": 1.27}}], "between_neutral_defects_in_HSE06": {"binding_eV": {"HSE06": 2.75}, "with_their_carriers_in_the_crystal": []}}, "stable_charges_in_HSE06": [3, 2, 1, 0, -1], "charge_transition_levels": [{"transition": "(+3/+2)", "above_valence_band_eV": {"HSE06": 0.38, "r2SCAN": -0.14, "r2SCAN_in_the_large_cell": -0.13}, "below_conduction_band_in_HSE06_eV": 2.81}, {"transition": "(+2/+1)", "above_valence_band_eV": {"HSE06": 0.63, "r2SCAN": 0.15, "r2SCAN_in_the_large_cell": 0.15}, "below_conduction_band_in_HSE06_eV": 2.56}, {"transition": "(+1/0)", "above_valence_band_eV": {"HSE06": 0.82, "r2SCAN": 0.6, "r2SCAN_in_the_large_cell": 0.61}, "below_conduction_band_in_HSE06_eV": 2.38}, {"transition": "(0/-1)", "above_valence_band_eV": {"HSE06": 3.08, "r2SCAN": 2.31, "r2SCAN_in_the_large_cell": 2.29}, "below_conduction_band_in_HSE06_eV": 0.12}], "parts_alone": {"Mn_Ga": {"stable_charges_in_HSE06": [2, 1, 0, -1], "charge_transition_levels": [{"transition": "(+2/+1)", "above_valence_band_eV": {"HSE06": 0.44, "r2SCAN": 0.38, "r2SCAN_in_the_large_cell": 0.4}, "below_conduction_band_in_HSE06_eV": 2.76}, {"transition": "(+1/0)", "above_valence_band_eV": {"HSE06": 0.86, "r2SCAN": 0.81, "r2SCAN_in_the_large_cell": 0.8}, "below_conduction_band_in_HSE06_eV": 2.34}, {"transition": "(0/-1)", "above_valence_band_eV": {"HSE06": 1.6, "r2SCAN": 1.42, "r2SCAN_in_the_large_cell": 1.41}, "below_conduction_band_in_HSE06_eV": 1.6}]}, "v_N": {"stable_charges_in_HSE06": [3, 1, 0], "charge_transition_levels": [{"transition": "(+3/+1)", "above_valence_band_eV": {"HSE06": 0.43, "r2SCAN": -0.14, "r2SCAN_in_the_large_cell": -0.13}, "below_conduction_band_in_HSE06_eV": 2.77}, {"transition": "(+1/0)", "above_valence_band_eV": {"HSE06": 3.09, "r2SCAN": 2.42, "r2SCAN_in_the_large_cell": 2.42}, "below_conduction_band_in_HSE06_eV": 0.11}], "levels_of_metastable_charges_between": [{"transition": "(+3/+2)", "above_valence_band_eV": {"HSE06": 0.47, "r2SCAN": -0.13, "r2SCAN_in_the_large_cell": -0.11}, "below_conduction_band_in_HSE06_eV": 2.73}, {"transition": "(+2/+1)", "above_valence_band_eV": {"HSE06": 0.38, "r2SCAN": -0.15, "r2SCAN_in_the_large_cell": -0.14}, "below_conduction_band_in_HSE06_eV": 2.81}], "levels_at_or_just_beyond_an_edge_in_HSE06": [{"transition": "(0/-1)", "above_valence_band_eV": {"HSE06": 3.19, "r2SCAN": 2.61, "r2SCAN_in_the_large_cell": 2.61}, "below_conduction_band_in_HSE06_eV": 0.01}]}}, "states": [{"method": "HSE06", "charge": 5, "stable_for_fermi_levels_eV": null, "net_spin_μB": 2, "structure": "One Mn lies 0.89 Å from a 4-fold site of Ga, with 4 N at 1.78 to 1.87 Å and 3 Ga at 2.67 Å. A 4-fold site of N is empty, 2.84 Å from the Mn. Of the host's other atoms, these have drawn apart: N–Ga from 1.95 to 2.76 Å. Its largest moments, in μB, are 2.18 on Mn.", "energy_eV": {"HSE06": 271.821}, "of_which_Kumagai_Oba_correction_eV": 3.521}, {"method": "HSE06", "charge": 4, "stable_for_fermi_levels_eV": null, "net_spin_μB": 3, "structure": "One Mn lies 0.58 Å from a 4-fold site of Ga, with 3 N at 1.79 to 1.80 Å. A 4-fold site of N is empty, 2.53 Å from the Mn. Its largest moments, in μB, are 3.16 on Mn.", "energy_eV": {"HSE06": 270.976}, "of_which_Kumagai_Oba_correction_eV": 2.39}, {"method": "HSE06", "charge": 3, "stable_for_fermi_levels_eV": [0.0, 0.38], "net_spin_μB": 4, "structure": "One Mn lies 0.33 Å from a 4-fold site of Ga, with 3 N at 1.88 to 1.90 Å. A 4-fold site of N is empty, 2.26 Å from the Mn. Its largest moments, in μB, are 3.87 on Mn.", "energy_eV": {"HSE06": 270.506}, "of_which_Kumagai_Oba_correction_eV": 1.324, "nearest_atoms": ["Mn 0.94 0.54 0.32", "N 0.62 2.29 -0.29", "N 2.29 -0.61 -0.29", "N 0.67 0.39 2.20", "Ga -0.93 -2.77 0.45", "Ga -2.87 0.59 0.45", "Ga -0.94 -0.54 -2.77"], "next_state_found": {"method": "HSE06", "higher_by_eV": {"HSE06": 0.42}, "net_spin_μB": 2, "structure": "One Mn lies on a 4-fold site of Ga, with 3 N at 1.80 to 1.81 Å. A 4-fold site of N is empty, 2.12 Å from the Mn. Its largest moments, in μB, are 2.74 on Mn, -0.12 on Ga and -0.12 on Ga."}}, {"method": "HSE06", "charge": 2, "stable_for_fermi_levels_eV": [0.38, 0.63], "net_spin_μB": 3, "structure": "One Mn lies on a 4-fold site of Ga, with 3 N at 1.90 to 1.91 Å. A 4-fold site of N is empty, 2.09 Å from the Mn. Its largest moments, in μB, are 3.67 on Mn, -0.15 on Ga, -0.15 on Ga and -0.13 on Ga.", "energy_eV": {"HSE06": 270.889}, "of_which_Kumagai_Oba_correction_eV": 0.58, "nearest_atoms": ["Mn 0.00 -1.00 0.30", "N 1.65 -1.74 -0.27", "N -1.65 -1.74 -0.27", "N 0.00 -0.86 2.21", "Ga 1.76 2.00 0.39", "Ga -1.76 2.01 0.39", "Ga 0.00 1.01 -2.50"], "next_state_found": {"method": "HSE06", "higher_by_eV": {"HSE06": 0.31}, "net_spin_μB": 5, "structure": "One Mn lies on a 4-fold site of Ga, with 3 N at 1.90 to 1.92 Å. A 4-fold site of N is empty, 2.13 Å from the Mn. Its largest moments, in μB, are 4.00 on Mn, 0.19 on Ga, 0.19 on Ga and 0.15 on Ga."}}, {"method": "HSE06", "charge": 1, "stable_for_fermi_levels_eV": [0.63, 0.82], "net_spin_μB": 4, "structure": "One Mn lies on a 4-fold site of Ga, with 3 N at 1.92 to 1.93 Å. A 4-fold site of N is empty, 2.02 Å from the Mn. Its largest moments, in μB, are 3.84 on Mn.", "energy_eV": {"HSE06": 271.522}, "of_which_Kumagai_Oba_correction_eV": 0.138, "nearest_atoms": ["Mn 0.00 -0.97 0.30", "N 1.65 -1.79 -0.26", "N 0.00 -0.90 2.22", "N -1.65 -1.79 -0.26", "Ga 1.58 1.89 0.31", "Ga -1.58 1.89 0.32", "Ga 0.00 1.00 -2.23"], "next_state_found": {"method": "HSE06", "higher_by_eV": {"HSE06": 0.18}, "net_spin_μB": 6, "structure": "One Mn lies on a 4-fold site of Ga, with 3 N at 2.04 to 2.05 Å. A 4-fold site of N is empty, 1.87 Å from the Mn. Its largest moments, in μB, are 4.74 on Mn, 0.18 on Ga, 0.18 on Ga and 0.14 on Ga."}}, {"method": "HSE06", "charge": 0, "stable_for_fermi_levels_eV": [0.82, 3.08], "net_spin_μB": 5, "structure": "One Mn lies on a 4-fold site of Ga, with 3 N at 2.06 Å. A 4-fold site of N is empty, 1.80 Å from the Mn. Its largest moments, in μB, are 4.55 on Mn.", "energy_eV": {"HSE06": 272.344}, "of_which_Kumagai_Oba_correction_eV": 0, "nearest_atoms": ["Mn 0.00 -0.85 0.29", "Ga 1.57 1.76 0.34", "Ga -1.57 1.76 0.34", "Ga 0.00 0.86 -2.25", "N -1.65 -1.92 -0.32", "N 1.65 -1.92 -0.32", "N 0.00 -0.97 2.35"], "next_state_found": {"method": "HSE06", "higher_by_eV": {"HSE06": 0.04}, "net_spin_μB": 5, "structure": "One Mn lies on a 4-fold site of Ga, with 3 N at 2.05 Å. A 4-fold site of N is empty, 1.83 Å from the Mn. Its largest moments, in μB, are 4.57 on Mn."}}, {"method": "HSE06", "charge": -1, "stable_for_fermi_levels_eV": [3.08, 3.2], "net_spin_μB": 4, "structure": "One Mn lies 0.35 Å from a 4-fold site of Ga, with 3 N at 2.10 to 2.14 Å. A 4-fold site of N is empty, 1.60 Å from the Mn. Its largest moments, in μB, are 4.27 on Mn and -0.21 on Ga.", "energy_eV": {"HSE06": 275.426}, "of_which_Kumagai_Oba_correction_eV": 0.191, "nearest_atoms": ["Mn -0.66 0.36 0.27", "Ga 2.15 0.57 0.27", "Ga 0.68 -0.29 -2.13", "Ga 0.56 -2.11 0.40", "N -2.53 -0.41 -0.29", "N -0.91 0.53 2.35", "N -0.90 2.41 -0.29"], "next_state_found": {"method": "HSE06", "higher_by_eV": {"HSE06": 0.05}, "net_spin_μB": 4, "structure": "One Mn lies 0.34 Å from a 4-fold site of Ga, with 3 N at 2.09 to 2.12 Å. A 4-fold site of N is empty, 1.61 Å from the Mn. Its largest moments, in μB, are 4.30 on Mn and -0.22 on Ga."}}, {"method": "HSE06", "charge": -2, "stable_for_fermi_levels_eV": null, "net_spin_μB": 3, "structure": "One Mn lies 0.48 Å from a 4-fold site of Ga, with 3 N at 2.16 to 2.17 Å and 3 Ga at 2.62 to 2.63 Å. A 4-fold site of N is empty, 1.47 Å from the Mn. Its largest moments, in μB, are 3.92 on Mn, -0.21 on Ga, -0.21 on Ga and -0.21 on Ga.", "energy_eV": {"HSE06": 278.855}, "of_which_Kumagai_Oba_correction_eV": 0.717}], "search": {"charges_tried": [-3, -2, -1, 0, 1, 2, 3, 4, 5], "r2SCAN_relaxations_in_the_small_cell": 499, "r2SCAN_relaxations_in_the_main_cell": 63, "HSE06_relaxations": 19}, "host_crystal": {"lattice": "relaxed in r²SCAN", "primitive_cell_Å": ["3.1830 0.0000 0.0000", "-1.5915 2.7566 0.0000", "0.0000 0.0000 5.1833"], "atoms_Å": ["Ga 0.0000 1.8377 0.0001", "Ga 1.5915 0.9189 2.5917", "N 0.0000 1.8377 1.9530", "N 1.5915 0.9189 4.5447"], "static_permittivity_in_r2SCAN_xx_yy_zz": [9.6, 9.6, 10.6], "supercells": {"small": {"atoms": 72, "nearest_image_Å": 9.9}, "main": {"atoms": 156, "nearest_image_Å": 12.6, "matrix": [[3, -1, 1], [-2, -3, 2], [1, -2, -2]], "k_point": [0.23, 0.27, 0.25]}, "large": {"atoms": 312, "nearest_image_Å": 16.4}}}, "run_times": ["search of many r²SCAN relaxations, four at a time, in the small cell, 13 runs (71 to 72 atoms): 732 to 2,211 s each on 16 vCPUs (AMD EPYC).", "r²SCAN relaxation, in the main cell, 69 runs: 49 to 547 s each on 8 vCPUs (AMD EPYC, Intel Xeon).", "HSE06 band edges, in the primitive cell (4 atoms): 11 s on 32 vCPUs (AMD EPYC).", "r²SCAN band edges, in the primitive cell, 2 runs (4 atoms): 6 to 9 s each on 32 vCPUs (AMD EPYC).", "HSE06 relaxation, in the main cell, 20 runs: 6 to 26 s each on one H100.", "r²SCAN relaxation, in the large cell: 58 s on 32 vCPUs (AMD EPYC).", "r²SCAN relaxation, in the large cell, 5 runs: 8 to 10 s each on one H100."]}